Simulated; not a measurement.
{"material": "amorphous SiO₂/largely crystalline HfO₂ with an oxide layer of 75% Tl and 25% Lu", "family": "dipole layers between amorphous silica and largely crystalline hafnia", "design": {"dopant": "Tl", "codopant": "Lu", "share": 25}, "added_cations_1e14_per_cm2": {"Lu": 1.81, "Tl": 5.44}, "method": "Learned potentials made this structure. NEP89 quenched the two films, and PET-MAD relaxed them, and then, with every mass set to 25 u, melted the middle of the stack at 5000 K, held it at 3200 K for 4.5 ps, cooled it to 1400 K in 9 ps and then to 100 K, and relaxed it. r²SCAN at 500 eV (PAW, Γ point, dipole correction) then relaxed it for up to 12 steps, towards 0.12 eV/Å. Atoms tagged 0 stayed where the potentials put them, and those tagged 2 moved as one body. The undoped stacks' and crystalline oxides' values were calculated beforehand in the DFT code, with the same PAW files. A threshold shift is the vacuum step of a blank, which is the same stack with a layer of HfO₂, less this stack's.", "check_against_measurements": "This method missed its check: for six elements, differences between mean shifts were 0.32 V off, where 0.25 was allowed and predicting no change gives 0.44. That supports a large change's direction, and not its size. The other quantities are unchecked. No measured shift was compared for Lu. No measured shift was compared for Tl.", "limits": "There is no silicon channel, gate metal or fixed charge, and the layer was put at the interface by hand. The potentials have no explicit long-range electrostatics. PET-MAD's energies favour large dipoles more than r²SCAN's do, so it probably exaggerates differences between layers. The slab's free faces can set its gap. The melt's height is fixed by an assumed volume for each oxide, which the added thickness mostly repeats.", "note": "This is one small glass. Its step scatters from glass to glass by 0.6 to 1.2 V, depending on the layer, so only the mean of many is a prediction. A state's shares are as the DFT code divides it among the atoms, and another division would give other shares.", "zero_of_the_shifts": "The blank only adds HfO₂ to HfO₂, which should shift nothing, yet its vacuum step lies 0.26 ± 0.05 V from that of the stack with no layer, for an unknown cause. So the zero of these shifts is unsure by about that much, and those from the blank were mostly more negative than the measured ones.", "threshold_shift_of_all_cells_V": {"mean": -0.872, "standard_error": 0.071, "cells": 125, "mean_from_the_stack_with_no_layer": -0.607}, "r2SCAN": {"vacuum_step_hafnia_less_silica_eV": -0.465, "slab_gap_eV": 3.536, "highest_filled_state_shares": {"O": 0.57, "Si": 0.03, "Hf": 0.01, "Tl": 0.39, "Lu": 0.01}, "lowest_empty_state_shares": {"O": 0.33, "Si": 0.04, "Hf": 0.01, "Tl": 0.63, "Lu": 0.0}, "threshold_shift_V": -1.311, "largest_force_left_eV_per_angstrom": 0.095, "dopants": {"Lu": {"effective_coordination_number": 4.97, "oxygen_bond_angstrom": 2.199, "share_of_its_oxygens_on_Si": 0.45, "share_of_its_oxygens_on_Hf": 0.82}, "Tl": {"effective_coordination_number": 3.09, "oxygen_bond_angstrom": 2.61, "share_of_its_oxygens_on_Si": 0.87, "share_of_its_oxygens_on_Hf": 0.47}}, "Si_O_Si_bridges": 40, "oxygens_on_one_Si": 16, "O_O_bonds": 0}, "structure_from_the_learned_potentials": {"cell_angstrom": [10.5, 10.5, 30.0], "elements": "O O Si O Si Si Si O O O O Si O O O O O O O Si O Si O Si O Si Si O O Si O Si O O O O O Si O O Si O Si Si O O Si O O O O Si Si O O O Si O Si O O O O O O O O Si O Si Si O O O O O Hf O O Hf Hf Hf O O Hf O O O O O Hf O O Hf Hf Hf Hf O O O O O Hf O Hf O O O Hf O O O O O O O Hf Hf Hf Hf Hf O Hf Hf O O O O O O Hf O O Hf O O O Hf O O Hf O O O O O O Tl Tl O Tl Tl O Tl Lu Lu O Tl", "tags": "10101110010010010110101010010010010000111011101000000100111001110110001011212111111121122221121212111121122121122222111111212111111121111221111111111111111111", "positions_angstrom": [[3.482, 1.261, 10.242], [4.858, 1.587, 7.909], [5.323, 7.319, 9.52], [4.294, 5.002, 6.987], [9.354, 2.879, 12.702], [0.457, 2.47, 15.164], [8.52, 4.012, 16.32], [9.667, 4.363, 6.392], [8.791, 8.791, 8.535], [0.145, 2.371, 13.538], [9.619, 6.216, 8.055], [8.195, 3.984, 7.013], [5.276, 7.675, 11.138], [8.882, 0.385, 5.441], [7.023, 5.058, 6.656], [9.631, 3.348, 11.116], [2.601, 3.229, 6.176], [5.942, 1.072, 14.06], [7.239, 2.576, 10.559], [2.325, 1.642, 6.277], [3.251, 4.779, 13.382], [7.65, 1.052, 6.286], [3.94, 10.395, 15.469], [9.894, 7.629, 8.792], [6.512, 10.075, 16.17], [5.708, 5.776, 7.244], [1.197, 8.036, 6.516], [9.505, 6.57, 12.831], [0.794, 8.129, 8.113], [0.125, 5.529, 6.961], [6.361, 8.575, 9.278], [8.999, 10.402, 8.541], [2.305, 1.253, 7.88], [10.032, 3.674, 15.872], [0.942, 1.291, 5.534], [7.701, 0.554, 7.838], [5.988, 5.991, 8.832], [3.509, 1.893, 8.786], [6.715, 10.368, 11.232], [7.798, 7.978, 11.547], [3.086, 9.166, 14.715], [0.524, 9.231, 5.663], [6.572, 8.784, 10.887], [5.436, 0.604, 15.481], [8.601, 3.999, 13.53], [8.339, 3.732, 8.609], [2.476, 4.628, 14.783], [3.242, 3.494, 8.796], [4.696, 9.592, 7.352], [5.389, 7.23, 6.583], [7.774, 2.646, 6.234], [4.857, 0.524, 6.651], [4.173, 8.086, 7.26], [8.094, 5.376, 10.752], [3.883, 7.493, 8.754], [3.593, 0.827, 5.668], [8.32, 3.82, 10.234], [1.186, 5.63, 14.759], [8.831, 6.71, 11.4], [1.544, 5.079, 7.621], [6.196, 0.616, 5.753], [8.495, 1.456, 12.458], [0.216, 1.101, 15.927], [9.976, 7.27, 10.361], [0.556, 6.672, 5.895], [8.984, 0.499, 10.051], [1.67, 9.789, 14.296], [10.387, 0.167, 6.02], [2.803, 8.039, 6.4], [2.924, 4.26, 7.391], [7.797, 1.096, 11.038], [10.269, 0.291, 7.631], [5.069, 2.733, 21.317], [8.548, 0.984, 21.74], [6.133, 4.473, 22.736], [3.104, 0.905, 19.975], [1.858, 6.219, 23.713], [7.72, 8.043, 18.102], [8.266, 4.206, 17.96], [1.487, 6.231, 20.058], [6.703, 2.512, 18.04], [9.826, 6.228, 14.753], [2.663, 8.232, 16.035], [8.522, 7.927, 21.729], [9.543, 0.97, 23.49], [7.667, 2.723, 20.042], [7.395, 2.906, 16.072], [6.131, 0.972, 22.743], [8.329, 2.72, 23.837], [3.188, 7.971, 23.674], [7.021, 6.225, 22.118], [5.09, 1.759, 16.637], [2.13, 9.878, 18.035], [1.858, 9.716, 23.716], [4.096, 7.978, 21.826], [7.022, 2.721, 22.118], [1.662, 2.706, 19.949], [8.327, 6.215, 23.833], [7.579, 6.108, 20.054], [8.061, 0.91, 18.036], [7.626, 9.72, 20.13], [10.192, 2.693, 19.116], [9.545, 4.471, 23.478], [4.848, 6.575, 17.777], [3.782, 0.833, 18.061], [3.184, 0.968, 23.664], [0.106, 2.712, 22.774], [3.512, 4.923, 15.992], [7.021, 9.722, 22.121], [8.541, 4.444, 21.752], [5.065, 6.239, 21.281], [8.327, 9.716, 23.843], [0.106, 6.218, 22.777], [0.105, 9.716, 22.786], [6.131, 7.972, 22.744], [0.818, 4.466, 24.55], [4.121, 4.483, 21.825], [4.135, 0.969, 21.833], [1.502, 9.718, 20.02], [9.216, 4.397, 19.818], [3.682, 4.669, 17.957], [5.591, 4.171, 18.28], [9.543, 7.971, 23.486], [6.738, 9.826, 18.198], [3.186, 4.472, 23.662], [2.592, 6.259, 21.859], [0.652, 4.436, 20.566], [2.588, 9.704, 21.861], [8.21, 5.563, 15.896], [9.994, 6.2, 19.149], [3.402, 7.926, 17.888], [5.069, 9.709, 21.308], [0.818, 0.971, 24.56], [9.184, 0.994, 19.756], [3.033, 8.025, 19.923], [1.956, 3.095, 15.137], [2.749, 2.716, 18.143], [1.857, 2.718, 23.711], [0.817, 7.965, 24.558], [4.748, 9.415, 18.084], [9.069, 7.961, 19.741], [3.123, 4.531, 19.976], [10.04, 9.692, 19.04], [2.599, 2.712, 21.834], [9.973, 7.944, 15.568], [5.601, 1.072, 18.972], [0.547, 7.985, 20.549], [3.464, 2.17, 12.72], [6.223, 3.489, 13.839], [3.877, 8.333, 13.615], [1.877, 10.172, 10.915], [2.452, 6.755, 12.152], [2.218, 6.203, 18.178], [5.274, 6.592, 14.501], [0.704, 9.561, 16.167], [6.889, 6.055, 18.016], [0.644, 0.963, 20.548], [8.273, 10.101, 14.352]]}, "structure_after_r2SCAN": {"cell_angstrom": [10.5, 10.5, 30.0], "elements": "O O Si O Si Si Si O O O O Si O O O O O O O Si O Si O Si O Si Si O O Si O Si O O O O O Si O O Si O Si Si O O Si O O O O Si Si O O O Si O Si O O O O O O O O Si O Si Si O O O O O Hf O O Hf Hf Hf O O Hf O O O O O Hf O O Hf Hf Hf Hf O O O O O Hf O Hf O O O Hf O O O O O O O Hf Hf Hf Hf Hf O Hf Hf O O O O O O Hf O O Hf O O O Hf O O Hf O O O O O O Tl Tl O Tl Tl O Tl Lu Lu O Tl", "tags": "10101110010010010110101010010010010000111011101000000100111001110110001011212111111121122221121212111121122121122222111111212111111121111221111111111111111111", "positions_angstrom": [[3.482, 1.207, 10.212], [4.858, 1.587, 7.909], [5.327, 7.317, 9.516], [4.294, 5.002, 6.987], [9.517, 2.675, 12.658], [0.608, 1.78, 15.011], [8.781, 3.334, 16.311], [9.667, 4.363, 6.392], [8.791, 8.791, 8.535], [0.255, 1.918, 13.386], [9.619, 6.216, 8.055], [8.195, 3.984, 7.013], [5.282, 7.671, 11.123], [8.882, 0.385, 5.441], [7.023, 5.058, 6.656], [9.687, 3.199, 11.076], [2.601, 3.229, 6.176], [6.13, 0.326, 14.009], [7.263, 2.516, 10.543], [2.325, 1.642, 6.277], [3.453, 3.983, 13.318], [7.65, 1.052, 6.286], [4.219, 9.562, 15.456], [9.894, 7.629, 8.792], [6.819, 9.304, 16.083], [5.708, 5.776, 7.244], [1.197, 8.036, 6.516], [9.564, 6.423, 12.816], [0.794, 8.129, 8.113], [0.125, 5.529, 6.961], [6.395, 8.54, 9.264], [8.999, 10.402, 8.541], [2.305, 1.253, 7.88], [10.264, 2.906, 15.877], [0.942, 1.291, 5.534], [7.701, 0.554, 7.838], [5.988, 5.991, 8.832], [3.509, 1.893, 8.786], [6.731, 10.307, 11.197], [7.823, 7.885, 11.538], [3.351, 8.34, 14.711], [0.524, 9.231, 5.663], [6.61, 8.717, 10.884], [5.695, -0.197, 15.435], [8.981, 3.851, 13.577], [8.339, 3.732, 8.609], [2.619, 3.905, 14.692], [3.242, 3.494, 8.796], [4.696, 9.592, 7.352], [5.389, 7.23, 6.583], [7.774, 2.646, 6.234], [4.857, 0.524, 6.651], [4.173, 8.086, 7.26], [8.162, 5.286, 10.767], [3.883, 7.493, 8.754], [3.593, 0.827, 5.668], [8.365, 3.739, 10.237], [1.315, 4.902, 14.564], [8.888, 6.634, 11.401], [1.544, 5.079, 7.621], [6.196, 0.616, 5.753], [8.451, 1.393, 12.482], [0.347, 0.332, 15.608], [10.0, 7.25, 10.354], [0.556, 6.672, 5.895], [9.006, 0.466, 10.059], [1.972, 8.986, 14.223], [10.387, 0.167, 6.02], [2.803, 8.039, 6.4], [2.924, 4.26, 7.391], [7.805, 1.038, 11.037], [10.269, 0.291, 7.631], [5.332, 1.952, 21.269], [8.805, 0.204, 21.692], [6.39, 3.69, 22.689], [3.372, 0.126, 19.929], [2.115, 5.437, 23.666], [7.977, 7.273, 18.073], [8.522, 3.427, 17.946], [1.742, 5.454, 20.032], [6.97, 1.75, 17.995], [9.96, 5.6, 14.601], [2.864, 7.448, 16.028], [8.775, 7.155, 21.683], [9.8, 0.188, 23.444], [7.926, 1.941, 19.993], [7.635, 2.255, 15.995], [6.388, 0.19, 22.696], [8.586, 1.938, 23.791], [3.444, 7.188, 23.628], [7.278, 5.443, 22.071], [5.366, 0.967, 16.582], [2.393, 9.125, 17.992], [2.115, 8.934, 23.67], [4.359, 7.199, 21.792], [7.278, 1.939, 22.072], [1.926, 1.926, 19.903], [8.584, 5.432, 23.786], [7.843, 5.335, 20.018], [8.328, 0.152, 17.97], [7.894, 8.953, 20.075], [10.462, 1.917, 19.075], [9.802, 3.688, 23.431], [5.088, 5.799, 17.687], [4.055, 0.051, 18.02], [3.44, 0.186, 23.617], [0.363, 1.93, 22.728], [3.618, 4.199, 15.936], [7.278, 8.94, 22.074], [8.793, 3.659, 21.71], [5.324, 5.459, 21.233], [8.584, 8.934, 23.797], [0.362, 5.436, 22.73], [0.362, 8.934, 22.739], [6.388, 7.19, 22.698], [1.075, 3.683, 24.504], [4.381, 3.699, 21.783], [4.397, 0.187, 21.794], [1.767, 8.947, 19.983], [9.487, 3.62, 19.791], [3.91, 3.89, 17.9], [5.827, 3.397, 18.194], [9.8, 7.188, 23.44], [7.016, 9.054, 18.129], [3.442, 3.69, 23.616], [2.856, 5.476, 21.817], [0.916, 3.652, 20.542], [2.852, 8.928, 21.82], [8.509, 4.914, 15.98], [10.263, 5.421, 19.128], [3.656, 7.156, 17.862], [5.334, 8.926, 21.258], [1.075, 0.188, 24.513], [9.446, 0.218, 19.71], [3.296, 7.26, 19.885], [2.125, 2.354, 15.027], [3.01, 1.932, 18.087], [2.114, 1.935, 23.664], [1.074, 7.183, 24.511], [5.032, 8.628, 18.024], [9.332, 7.19, 19.702], [3.385, 3.745, 19.916], [10.309, 8.92, 18.989], [2.862, 1.931, 21.787], [10.166, 7.288, 15.524], [5.874, 0.3, 18.917], [0.803, 7.216, 20.517], [3.604, 1.392, 12.809], [6.362, 2.745, 13.914], [4.172, 7.43, 13.696], [2.071, 9.827, 10.635], [2.685, 6.038, 12.16], [2.475, 5.434, 18.16], [5.537, 5.81, 14.701], [0.949, 8.838, 16.097], [7.141, 5.291, 17.979], [0.9, 0.186, 20.514], [8.589, 9.531, 14.188]]}, "run_times": ["melt and quench of 2 cells with the learned potential PET-MAD, 64 runs (158 atoms): 1,978 to 5,809 s each on 4 vCPUs (AMD EPYC, Intel Xeon).", "r²SCAN relaxation, 126 runs (158 atoms): 113 to 1,008 s each on 16 vCPUs (AMD EPYC, Intel Xeon).", "HSE06 single point, 3 runs (158 atoms): 393 to 486 s each on 16 vCPUs (AMD EPYC)."]}